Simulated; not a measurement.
{"material": "amorphous SiO₂/largely crystalline HfO₂ with an oxide layer of 75% Ta and 25% Cs", "family": "dipole layers between amorphous silica and largely crystalline hafnia", "design": {"dopant": "Ta", "codopant": "Cs", "share": 25}, "added_cations_1e14_per_cm2": {"Cs": 1.81, "Ta": 5.44}, "method": "Learned potentials made this structure. NEP89 quenched the two films, and PET-MAD relaxed them, and then, with every mass set to 25 u, melted the middle of the stack at 5000 K, held it at 3200 K for 4.5 ps, cooled it to 1400 K in 9 ps and then to 100 K, and relaxed it. r²SCAN at 500 eV (PAW, Γ point, dipole correction) then relaxed it for up to 12 steps, towards 0.12 eV/Å. Atoms tagged 0 stayed where the potentials put them, and those tagged 2 moved as one body. The undoped stacks' and crystalline oxides' values were calculated beforehand in the DFT code, with the same PAW files. A threshold shift is the vacuum step of a blank, which is the same stack with a layer of HfO₂, less this stack's.", "check_against_measurements": "This method missed its check: for six elements, differences between mean shifts were 0.32 V off, where 0.25 was allowed and predicting no change gives 0.44. That supports a large change's direction, and not its size. The other quantities are unchecked. No measured shift was compared for Cs.", "limits": "There is no silicon channel, gate metal or fixed charge, and the layer was put at the interface by hand. The potentials have no explicit long-range electrostatics. PET-MAD's energies favour large dipoles more than r²SCAN's do, so it probably exaggerates differences between layers. The slab's free faces can set its gap. The melt's height is fixed by an assumed volume for each oxide, which the added thickness mostly repeats.", "note": "This is one small glass. Its step scatters from glass to glass by 0.6 to 1.2 V, depending on the layer, so only the mean of many is a prediction. A state's shares are as the DFT code divides it among the atoms, and another division would give other shares.", "zero_of_the_shifts": "The blank only adds HfO₂ to HfO₂, which should shift nothing, yet its vacuum step lies 0.26 ± 0.05 V from that of the stack with no layer, for an unknown cause. So the zero of these shifts is unsure by about that much, and those from the blank were mostly more negative than the measured ones.", "threshold_shift_of_all_cells_V": {"mean": -0.837, "standard_error": 0.093, "cells": 128, "mean_from_the_stack_with_no_layer": -0.572}, "r2SCAN": {"vacuum_step_hafnia_less_silica_eV": 1.331, "slab_gap_eV": 2.782, "highest_filled_state_shares": {"Si": 0.0, "O": 0.95, "Hf": 0.03, "Ta": 0.02, "Cs": 0.0}, "lowest_empty_state_shares": {"Si": 0.27, "O": 0.72, "Hf": 0.0, "Ta": 0.0, "Cs": 0.01}, "threshold_shift_V": -2.183, "largest_force_left_eV_per_angstrom": 0.441, "dopants": {"Cs": {"effective_coordination_number": 5.88, "oxygen_bond_angstrom": 3.056, "share_of_its_oxygens_on_Si": 0.33, "share_of_its_oxygens_on_Hf": 0.5}, "Ta": {"effective_coordination_number": 5.2, "oxygen_bond_angstrom": 1.954, "share_of_its_oxygens_on_Si": 0.0, "share_of_its_oxygens_on_Hf": 0.71}}, "Si_O_Si_bridges": 48, "oxygens_on_one_Si": 0, "O_O_bonds": 0}, "structure_from_the_learned_potentials": {"cell_angstrom": [10.5, 10.5, 30.0], "elements": "Si O Si O O O O O O Si O O O O Si Si O Si O Si O O O O Si O Si Si O O Si O O Si Si Si O O O Si O Si O O O Si Si Si Si O O O O O O O O O O O Si Si O O Si O O Si O O O O O O O Hf Hf O O Hf O O O Hf O O Hf O Hf O O Hf O Hf O O Hf Hf O O Hf O O Hf O O O O Hf Hf Hf O O O O O Hf O Hf O O O O O O O O Hf Hf O O O Hf Hf Hf O O O O O O Hf Hf O O O O O Ta O O Cs O Ta Ta O Cs O Ta O O O O Ta Ta O O O", "tags": "000101000011010100011110011110011111011001010010000110010001110111100011112121111121212121212111112212112121222211122122222112111221221212221222111111111111111111111111", "positions_angstrom": [[9.522, 5.212, 6.447], [1.116, 10.161, 7.657], [8.882, 2.516, 6.44], [1.547, 9.861, 11.747], [2.77, 6.05, 5.614], [8.252, 2.908, 12.435], [8.828, 3.955, 5.663], [6.67, 3.954, 9.013], [2.35, 8.626, 5.732], [1.227, 9.735, 6.068], [0.455, 7.508, 12.495], [9.18, 5.503, 12.521], [7.623, 1.512, 6.173], [4.594, 8.311, 10.08], [9.323, 7.994, 6.386], [3.393, 4.426, 9.181], [2.025, 3.406, 5.352], [4.542, 7.228, 8.897], [2.175, 1.933, 7.403], [2.705, 0.387, 11.183], [8.601, 1.182, 10.524], [0.767, 1.87, 9.567], [2.328, 1.902, 11.639], [5.944, 7.46, 8.079], [6.15, 8.318, 6.699], [4.09, 10.293, 11.75], [9.438, 7.05, 12.044], [10.288, 8.027, 9.437], [2.788, 0.317, 9.562], [8.635, 5.38, 7.814], [1.447, 2.0, 5.945], [7.391, 9.362, 10.499], [6.206, 2.105, 10.942], [7.247, 9.197, 12.118], [9.243, 4.047, 11.781], [1.338, 2.866, 10.739], [1.71, 0.561, 5.224], [4.271, 3.112, 9.515], [5.805, 8.524, 12.448], [3.375, 7.465, 6.183], [9.518, 6.581, 5.604], [7.557, 1.62, 11.695], [7.717, 8.217, 6.279], [4.245, 5.762, 9.556], [3.365, 7.484, 7.808], [2.111, 4.739, 6.328], [1.61, 8.226, 11.599], [8.258, 4.146, 8.79], [6.875, 0.624, 7.339], [3.033, 4.495, 7.624], [9.944, 7.774, 7.893], [7.383, 0.275, 12.637], [0.247, 3.409, 11.823], [5.924, 9.937, 6.791], [8.842, 2.826, 8.038], [9.924, 9.566, 9.808], [4.935, 7.755, 5.727], [0.576, 4.932, 6.826], [10.242, 9.147, 5.698], [1.311, 7.841, 10.027], [8.491, 10.278, 9.721], [5.802, 2.658, 9.455], [5.98, 1.523, 8.331], [9.38, 7.08, 10.416], [4.423, 8.7, 11.626], [8.922, 4.285, 10.234], [8.401, 8.167, 12.638], [1.67, 0.915, 8.555], [10.326, 1.927, 6.068], [8.086, 10.448, 8.184], [2.076, 4.18, 10.126], [3.111, 7.825, 12.106], [1.848, 2.352, 15.996], [0.411, 0.239, 16.706], [1.44, 4.69, 24.771], [1.165, 10.436, 19.335], [8.445, 6.135, 23.241], [3.812, 0.656, 15.244], [1.869, 9.088, 17.936], [10.306, 2.596, 20.601], [7.263, 8.389, 18.721], [1.298, 1.203, 21.093], [6.688, 2.299, 22.765], [8.317, 4.867, 19.542], [1.433, 2.246, 24.708], [3.934, 4.45, 19.977], [3.188, 3.542, 24.347], [1.305, 6.352, 21.247], [6.69, 3.549, 24.351], [2.025, 1.744, 18.411], [4.943, 9.94, 24.768], [3.186, 2.123, 20.333], [10.186, 7.542, 22.75], [7.104, 9.583, 20.373], [8.711, 6.147, 20.959], [4.959, 8.222, 17.595], [0.224, 2.437, 17.27], [10.106, 5.891, 17.113], [6.693, 10.269, 22.954], [8.446, 9.947, 24.765], [6.749, 2.248, 20.561], [3.193, 5.013, 22.956], [6.93, 0.847, 18.961], [10.2, 7.663, 20.614], [10.189, 10.268, 22.944], [1.559, 3.613, 20.45], [3.188, 2.292, 22.76], [1.254, 9.004, 20.825], [4.943, 0.883, 23.245], [10.193, 8.796, 24.334], [1.44, 0.88, 23.233], [10.181, 2.296, 22.754], [4.385, 2.419, 18.646], [4.989, 1.502, 21.153], [8.1, 0.851, 21.137], [8.441, 2.254, 24.717], [4.943, 6.131, 23.244], [6.499, 3.932, 19.258], [3.194, 8.794, 24.338], [6.703, 7.547, 22.759], [3.196, 7.54, 22.755], [3.195, 10.265, 22.947], [4.937, 4.692, 24.776], [8.79, 2.198, 16.614], [10.099, 1.31, 19.082], [1.442, 7.499, 24.703], [8.608, 9.898, 16.785], [3.368, 8.756, 20.879], [3.027, 7.564, 17.418], [8.452, 7.503, 24.716], [6.692, 5.019, 22.962], [2.988, 5.432, 17.75], [8.44, 0.887, 23.239], [1.442, 6.126, 23.237], [2.129, 5.444, 19.73], [4.936, 2.249, 24.721], [8.642, 8.768, 21.108], [4.948, 7.5, 24.714], [8.442, 4.697, 24.772], [10.191, 5.013, 22.951], [3.486, 8.372, 15.562], [6.698, 8.797, 24.344], [10.188, 3.543, 24.343], [1.444, 9.94, 24.758], [8.436, 3.388, 20.931], [9.023, 7.563, 16.446], [5.305, 8.996, 20.936], [3.155, 0.038, 20.004], [3.453, 1.741, 16.816], [10.057, 8.979, 18.852], [9.924, 3.85, 18.81], [2.53, 4.909, 14.506], [8.142, 5.809, 17.773], [6.87, 7.411, 17.217], [4.821, 9.632, 16.052], [6.305, 0.635, 15.927], [0.053, 0.942, 13.928], [6.443, 8.427, 15.674], [10.411, 8.945, 17.024], [0.103, 4.242, 16.238], [1.002, 7.294, 16.444], [0.343, 6.329, 18.936], [4.215, 0.076, 17.567], [7.634, 0.856, 17.152], [4.732, 4.352, 18.172], [4.426, 3.415, 16.481], [5.698, 5.815, 17.424], [3.206, 7.279, 19.554]]}, "structure_after_r2SCAN": {"cell_angstrom": [10.5, 10.5, 30.0], "elements": "Si O Si O O O O O O Si O O O O Si Si O Si O Si O O O O Si O Si Si O O Si O O Si Si Si O O O Si O Si O O O Si Si Si Si O O O O O O O O O O O Si Si O O Si O O Si O O O O O O O Hf Hf O O Hf O O O Hf O O Hf O Hf O O Hf O Hf O O Hf Hf O O Hf O O Hf O O O O Hf Hf Hf O O O O O Hf O Hf O O O O O O O O Hf Hf O O O Hf Hf Hf O O O O O O Hf Hf O O O O O Ta O O Cs O Ta Ta O Cs O Ta O O O O Ta Ta O O O", "tags": "000101000011010100011110011110011111011001010010000110010001110111100011112121111121212121212111112212112121222211122122222112111221221212221222111111111111111111111111", "positions_angstrom": [[9.522, 5.212, 6.447], [1.116, 10.161, 7.657], [8.882, 2.516, 6.44], [1.544, 9.867, 11.669], [2.77, 6.05, 5.614], [8.237, 2.926, 12.427], [8.828, 3.955, 5.663], [6.67, 3.954, 9.013], [2.35, 8.626, 5.732], [1.227, 9.735, 6.068], [0.429, 7.535, 12.466], [9.183, 5.509, 12.499], [7.623, 1.512, 6.173], [4.576, 8.321, 10.063], [9.323, 7.994, 6.386], [3.392, 4.424, 9.188], [2.025, 3.406, 5.352], [4.542, 7.228, 8.897], [2.175, 1.933, 7.403], [2.713, 0.394, 11.162], [8.589, 1.192, 10.523], [0.761, 1.871, 9.548], [2.354, 1.912, 11.596], [5.944, 7.46, 8.079], [6.15, 8.318, 6.699], [4.093, 10.298, 11.734], [9.418, 7.06, 12.031], [10.277, 8.027, 9.446], [2.812, 0.33, 9.533], [8.635, 5.38, 7.814], [1.447, 2.0, 5.945], [7.39, 9.366, 10.493], [6.205, 2.1, 10.94], [7.23, 9.203, 12.115], [9.241, 4.043, 11.776], [1.338, 2.862, 10.734], [1.71, 0.561, 5.224], [4.278, 3.117, 9.5], [5.803, 8.498, 12.405], [3.375, 7.465, 6.183], [9.518, 6.581, 5.604], [7.555, 1.624, 11.713], [7.717, 8.217, 6.279], [4.245, 5.764, 9.546], [3.365, 7.484, 7.808], [2.111, 4.739, 6.328], [1.602, 8.237, 11.586], [8.258, 4.146, 8.79], [6.875, 0.624, 7.339], [3.033, 4.495, 7.624], [9.944, 7.774, 7.893], [7.359, 0.274, 12.635], [0.236, 3.401, 11.795], [5.924, 9.937, 6.791], [8.842, 2.826, 8.038], [9.924, 9.573, 9.793], [4.935, 7.755, 5.727], [0.576, 4.932, 6.826], [10.242, 9.147, 5.698], [1.298, 7.819, 10.015], [8.49, 10.288, 9.731], [5.806, 2.655, 9.466], [5.98, 1.523, 8.331], [9.343, 7.094, 10.401], [4.411, 8.703, 11.622], [8.928, 4.293, 10.223], [8.381, 8.166, 12.633], [1.67, 0.915, 8.555], [10.326, 1.927, 6.068], [8.086, 10.448, 8.184], [2.063, 4.179, 10.1], [3.097, 7.837, 12.092], [0.524, 2.86, 16.168], [-1.184, 0.753, 16.567], [0.081, 5.139, 24.949], [-0.26, 10.893, 19.581], [7.086, 6.584, 23.418], [2.504, 1.254, 15.505], [0.403, 9.775, 17.972], [9.031, 3.147, 20.769], [5.789, 8.804, 18.984], [-0.079, 1.692, 21.293], [5.329, 2.748, 22.943], [6.99, 5.325, 19.695], [0.075, 2.696, 24.886], [2.803, 5.537, 20.116], [1.83, 3.991, 24.525], [-0.023, 6.808, 21.397], [5.331, 3.998, 24.529], [0.612, 2.12, 18.538], [3.584, 10.39, 24.945], [1.811, 2.462, 20.616], [8.828, 7.991, 22.928], [5.694, 10.036, 20.638], [7.392, 6.582, 21.115], [3.514, 8.796, 17.742], [-1.143, 2.91, 17.387], [8.77, 6.438, 17.263], [5.334, 10.718, 23.132], [7.087, 10.396, 24.943], [5.417, 2.724, 20.765], [1.834, 5.462, 23.133], [5.498, 1.371, 19.176], [8.838, 8.127, 20.79], [8.831, 10.717, 23.122], [0.372, 4.1, 20.577], [1.829, 2.741, 22.937], [-0.151, 9.499, 21.078], [3.584, 1.333, 23.423], [8.834, 9.245, 24.511], [0.082, 1.33, 23.41], [8.823, 2.745, 22.931], [2.787, 3.202, 18.987], [3.65, 1.924, 21.326], [6.709, 1.291, 21.326], [7.082, 2.703, 24.895], [3.584, 6.581, 23.422], [5.17, 4.391, 19.376], [1.836, 9.244, 24.515], [5.344, 7.996, 22.936], [1.838, 7.99, 22.933], [1.836, 10.714, 23.125], [3.578, 5.142, 24.953], [7.375, 2.759, 16.888], [8.746, 1.83, 19.283], [0.084, 7.948, 24.881], [7.088, 10.366, 17.235], [1.965, 9.198, 21.096], [1.566, 8.188, 17.532], [7.094, 7.952, 24.894], [5.333, 5.469, 23.14], [1.662, 6.042, 17.833], [7.082, 1.337, 23.417], [0.083, 6.576, 23.414], [0.817, 5.98, 19.848], [3.577, 2.699, 24.899], [7.26, 9.202, 21.268], [3.589, 7.949, 24.892], [7.083, 5.146, 24.95], [8.833, 5.463, 23.129], [2.078, 9.068, 15.681], [5.339, 9.246, 24.521], [8.83, 3.992, 24.521], [0.085, 10.39, 24.936], [7.116, 3.837, 21.071], [7.596, 8.102, 16.574], [3.889, 9.425, 21.17], [1.758, 0.469, 20.186], [2.112, 2.321, 17.104], [8.698, 9.489, 19.045], [8.659, 4.387, 19.016], [1.368, 5.367, 14.883], [6.847, 6.332, 17.96], [5.572, 7.955, 17.387], [3.507, 10.194, 16.298], [5.004, 1.112, 16.052], [0.161, 0.615, 14.112], [5.05, 8.949, 15.838], [8.943, 9.528, 17.181], [-1.188, 4.771, 16.456], [-0.427, 7.905, 16.526], [-0.957, 6.893, 19.052], [3.005, 0.744, 17.822], [6.211, 1.419, 17.388], [3.45, 5.005, 18.401], [3.161, 3.916, 16.746], [4.423, 6.38, 17.497], [1.677, 7.946, 19.61]]}, "run_times": ["melt and quench of 2 cells with the learned potential PET-MAD, 64 runs (168 atoms): 2,110 to 6,771 s each on 4 vCPUs (AMD EPYC, Intel Xeon).", "r²SCAN relaxation, 128 runs (168 atoms): 144 to 1,174 s each on 16 vCPUs (AMD EPYC, Intel Xeon).", "HSE06 single point, 4 runs (168 atoms): 467 to 1,101 s each on 16 vCPUs (AMD EPYC)."]}